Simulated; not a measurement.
{"formula": "LiGaH4", "space_group": "Cmcm", "property": "relaxed structure and formation energy", "method": {"name": "r²SCAN", "program": "dft", "known_error": "On compounds other than oxides and halides in our tests, it missed measured formation enthalpies by 0.06 eV per atom and volumes by 1.6% on average. Its competing phases and elements may have used any of our builds. Put on one zero, their energies agreed within 0.13 meV per atom in nine of ten, but about one magnetic run in fifty ended in another state."}, "notes": ["A learned potential took the relaxation's first steps, and DFT finished it. No distortion of lower symmetry was looked for, except any that an order of spins or orbitals brings, so the crystal may be unstable against one.", "The hull is built from a list of measured and predicted phases of these elements, in the same method. Most of those were relaxed by a learned potential and then loosely by DFT, which in a few left the potential's cell as it was.", "The formation energy leaves out zero-point energy, which matters with so much hydrogen.", "A label such as H1 counts that element's sites, in the structure's order.", "The formation energy is relative to bcc Li, α-Ga and H₂ molecules.", "The relaxed crystal is itself among the listed phases, one from the Materials Project.", "The gap in r²SCAN is typically 20 to 30% too narrow, by our tests."], "structure": {"cell": {"a": 6.435, "b": 6.862, "c": 6.113}, "sites": [["Li", "4c", 0, 0.0775, 0.25], ["Ga", "4c", 0, 0.6744, 0.25], ["H", "8f", 0, 0.1787, 0.5477], ["H", "8g", 0.1999, 0.544, 0.25]], "relaxed_in": "r²SCAN", "before_relaxation": {"source": "a calculated one from the Materials Project", "space_group": "Cmcm", "cell": {"a": 6.425, "b": 6.929, "c": 6.09}, "sites": [["Li", "4c", 0, 0.0737, 0.25], ["Ga", "4c", 0, 0.6777, 0.25], ["H", "8f", 0, 0.1758, 0.5472], ["H", "8g", 0.2006, 0.5489, 0.25]]}}, "values": {"formation_energy_eV_per_atom": -0.147, "energy_above_hull_meV_per_atom": 15, "cohesive_energy_eV_per_atom": 2.44, "band_gap_eV": 5.07, "gap_is_direct": false, "least_direct_gap_eV": 5.61, "density_g_per_cm3": 1.99, "volume_Å3_per_atom": 11.25, "magnetic_order": "none", "dimensions_of_bonding": 3, "is_polar": false, "nearest_neighbours_Å": {"Ga–H": 1.57, "Li–H": 1.94}, "neighbours": {"Li": "6 H (2 at 1.94, 2 at 1.95 and 2 at 2.15 Å)", "Ga": "4 H (2 at 1.57 and 2 at 1.60 Å) [GaH₄ tetrahedron, angles 102 to 111°]", "H1": "1 Ga at 1.60 Å and 2 Li at 1.95 and 2.15 Å", "H2": "1 Ga at 1.57 Å and 1 Li at 1.94 Å"}, "shortest_distances_of_other_pairs_Å": {"Li–Ga": 2.77, "Li–Li": 3.24, "Ga–Ga": 3.88}, "lowest_mixture_of_other_formulas": [{"formula": "H2", "share_of_atoms": 0.548}, {"formula": "LiH", "space_group": "Fm-3m", "share_of_atoms": 0.238, "formation_energy_eV_per_atom": -0.468, "structure_is_from": "the Materials Project"}, {"formula": "Li2Ga7", "space_group": "Cm", "share_of_atoms": 0.214, "formation_energy_eV_per_atom": -0.233, "structure_is_from": "the Materials Project"}], "energy_above_that_mixture_meV_per_atom": 15}, "notes_on_the_results": {"notes": ["Through its 6 H, Li shares edges with 2 Li and 1 Ga, and corners with 4 Ga. Through its 4 H, Ga shares an edge with 1 Li, and corners with 4 Li.", "Another structure of this formula, one from the Materials Project in space group P2_1/c, lies 2 meV per atom above the crystal, which counts as a tie, and its volume is about 2% larger.", "No moments survive from a start with parallel spins.", "The band gap is indirect, from Γ to the zone-boundary point k = (0, 1, 0). The least direct gap lies at a point near k = (0.18, 0, 0). Here k is in the reciprocal axes of the conventional cell."]}, "run_times": {"relaxation_and_ground_state": ["The learned potential PET-MAD, first guess at the structure, which DFT may not use (12 atoms): 13 s on 4 vCPUs (Intel Xeon).", "r²SCAN single point, 2 runs (12 atoms): 5 s (72 k-points, spin-polarised) and 9 s (300 k-points) on 4 vCPUs.", "r²SCAN relaxation (12 atoms, 72 k-points, 7 steps): 6 s on 4 vCPUs (AMD EPYC).", "r²SCAN single point with band energies, 4 runs (12 atoms, 72 k-points): from 3 s (bands at 7 k-points) to 10 s (bands at 100 k-points) on 4 vCPUs, summing to 22 s.", "Together these used 3.7 vCPU-minutes."]}}